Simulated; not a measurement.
{"formula": "BaCu2SnS4", "space_group": "P3_121", "property": "point defect", "of": {"defect": "S vacancy", "site": ["S", "6c", 0.0601, 0.5582, 0.0469]}, "method": {"name": "DD-RSH-CAM supercell at one k-point, with the atoms held where r²SCAN left them after a search in PBEsol, and corrected for its size", "program": "VASP 6.6.1, with our DFT code for the band gap and the permittivities, and pydefect 0.10.1 for the correction", "known_error": "Seven anion vacancies' levels were 0.2 eV from measured ones on average."}, "notes": ["The remaining notes are on the crystal's structure and ground state.", "r²SCAN puts Cu's and Ag's filled d levels too high, so such a compound's gap is typically 0.6 to 1.1 eV too narrow, and can close."], "caution": "Some of these results are doubtful; see the notes after them.", "values": {"host_band_gap_eV": 2.21, "stable_charges": [0], "further_charges_may_be_stable": true, "transition_levels": []}, "structure": {"cell": {"a": 6.389, "c": 15.718}, "sites": [["Ba", "3a", 0.4261, 0, "1/3"], ["Cu", "6c", 0.0635, 0.4321, 0.4214], ["Sn", "3b", 0.2945, 0, "5/6"], ["S", "6c", 0.0601, 0.5582, 0.0469], ["S", "6c", 0.1124, 0.7653, 0.502]], "relaxed_in": "r²SCAN", "starting_structure": "a calculated one from the Materials Project"}, "ground_state": {"method": "r²SCAN", "program": "our DFT code", "energy_above_hull_meV_per_atom": 0, "magnetic_order": "none"}, "notes_on_the_results": {"notes": ["Charges from +2 to 0 were calculated, in a supercell of 72 atoms whose images lie 11.1 Å apart. There, at one mean-value k-point, away from Γ, VASP relaxed seven defect structures with PBEsol, and then, with r²SCAN, the best at each charge that the defect held. A relaxation stops, often at its first step in the second functional, once it is predicted to gain under 4 meV more in the first or 8 meV in the second, and that gain is counted. One that runs out of steps may have up to 50 meV left. The size correction (after Kumagai and Oba) uses a static permittivity of 11.2 to 11.8 by axis. Of two sites it is on the one that is lowest at a charge of +2, by 0.03 eV in PBEsol. Its other charges were started only there, and on another site its levels may differ.", "VASP then ran DD-RSH-CAM on one of the defect's structures and on the perfect cell, with the atoms held. Those are the states that were stable in r²SCAN or might become so, and the hybrid hasn't tested any other charge. The valence-band top is the perfect cell's highest level, moved by r²SCAN's step from its k-point to the true top, and the gap of 2.2 eV is DD-RSH-CAM's by our DFT code. These values leave out spin–orbit coupling, which narrows the ground state's gap by 0.02 eV. DD-RSH-CAM's share of exact exchange falls from 100% at short range to 13% at long range, which is the inverse of the crystal's electronic permittivity, and is half way between at 0.4 Å. In our tests DD-RSH-CAM gives Cu₂O its measured gap, but makes those of CuCl, CuBr and CuI 0.5 to 0.8 eV too wide.", "The defect is neutral at every Fermi level, with no level found in the gap. No positive state was found to be stable in the gap. No negative state was found to be stable in the gap.", "Counting from the valence-band top, the study from r²SCAN's energies, in HSE06's gap of 1.6 eV, has no level in the gap.", "At a charge of 0, its 2 nearest Cu (at first 2.32 to 2.37 Å away) move about 0.5 Å outwards, and its nearest Sn (at first 2.43 Å away) moves about 0.45 Å inwards.", "No run was made at a negative charge, since the search stops where PBEsol shows no level of the defect's own for more electrons, so such a state isn't ruled out."]}, "run_times": {"this_property": ["Our DFT code, r²SCAN DFPT permittivity and Born charges with their ground state (24 atoms, 72 k-points, further k-points of its own for the field's response): 3.2 min on 16 vCPUs (AMD EPYC).", "Our DFT code, RPA@r²SCAN dielectric matrix at one q-point with its ground state (24 atoms, 4 k-points, 2,318 empty bands, 100 eV screening cutoff): 2.2 min on 16 vCPUs (AMD EPYC).", "Our DFT code, DD-RSH-CAM single point (24 atoms, 36 k-points): 4.9 min on 16 vCPUs (AMD EPYC).", "Our DFT code, DD-RSH-CAM's screened stand-in single point with band energies (24 atoms, 36 k-points, bands at 1 k-point): 5.8 min on 16 vCPUs (AMD EPYC).", "Our DFT code, HSE06 single point with band energies (24 atoms, 36 k-points, bands at 1 k-point): 5.0 min on 16 vCPUs (AMD EPYC).", "Our DFT code, r²SCAN single point with band energies (24 atoms, 50 k-points, bands at 4 k-points): 34 s on 4 vCPUs (AMD EPYC).", "Our DFT code, r²SCAN DFPT Γ-point phonons, permittivity and Born charges with their ground state (24 atoms, 72 k-points, further k-points of its own for the field's response): 6.9 min on 16 vCPUs (Intel Xeon 6975P-C).", "pydefect, finite-size charge corrections, 4 runs: 3 s each on 4 vCPUs (AMD EPYC), summing to 12 s.", "Its runs, timed or not, include those on the perfect crystal, and the semilocal search for the defect's structures."]}}